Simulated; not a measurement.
{"conductor": "Mo (bcc)", "boundary": "Σ7 (321)[-111] symmetric tilt boundary", "disorientation_deg": 38.2, "guest": "F", "series": ["The resistance that guests add to the Σ7 (321)[-111] symmetric tilt boundary of Mo (bcc)", "The resistance that F adds to conductors' grain boundaries"], "method": "Landauer transmission at zero bias between two semi-infinite perfect crystals, from plane-wave PAW DFT in our DFT code, in r²SCAN, PBEsol and LAK (the meta-GGA of Lebeda, Aschebrock and Kümmel), all on one structure. The junction's potential comes from a slab of 60 atoms, with about 15 Å or more of each crystal, k-points that span 38 Å or more, a Gaussian smearing of 0.1 eV and no search for lower electronic states. Each crystal's potential comes from a bulk run of its own. The plane waves fade out smoothly around 570 eV in r²SCAN, 510 eV in PBEsol and 570 eV in LAK. The conductance per area, G, is averaged over the electrons' energies at 300 K, with the atoms at rest, and is summed over 1,351 inequivalent k-points in r²SCAN, which the program refined. With G₁ and G₂ the perfect crystals' ballistic conductances, the specific resistance is 1/G − (1/G₁ + 1/G₂)/2, a formula that takes the arriving electrons' directions to be randomised. 1 fΩ m² is 10⁻¹⁵ Ω m². Those sizes and methods are of the cell with 5.38 guests per nm². The clean boundary has the same cutoffs, in its own repeat.", "structure_found_by": "The clean boundary is flat, ordered and at 0 K. 2,444 trials on interatomic potentials, ranked by the learned potential PET-MAD, proposed its forms. r²SCAN relaxed the best in a periodic bicrystal, whose boundaries are about 13 Å apart, and this is the lowest that ended soundly, or the simplest that ties with it. It was then set between two perfect crystals at r²SCAN's lattice, which were held at the offset of that bicrystal's grains, and r²SCAN relaxed the 20 Å between them again, in a slab with about 7 Å or more of each. At 1.08 guests per nm², a learned potential proposed the guest's sites, r²SCAN relaxed 13 of them, and the lowest sound one was taken. Each denser cell starts from that site in a smaller repeat, with no new search, so it needn't be the lowest form at its coverage, and whether it would form wasn't calculated. Every cell was relaxed as a bicrystal with guests at one of its two boundaries, whose grains could part and slide, and then between perfect crystals as the clean one was. The guests are an ordered array, and not a random one. The dilute guest had no moment over 0.1 μB, so no cell has spin.", "tests": "On 15 ordered grain boundaries in 11 conductors, 25 Å of each crystal in the slab changed the resistance by at most 0.5%. Relaxing a region about 10 Å thicker around each of those boundaries changed its resistance by at most 2%. As a second code, SIESTA with TBtrans repeated 200 of our smaller ordered boundaries in PBEsol, on the same structures and by the same formula. Of those, 95 had a guest, and 183 were drawn at random. It gave no result on 2 more. Our DFT code's whole resistance differed from SIESTA's by a median 1.3%, and by at most 20%. In seven null tests, in which the guest was the host's own atom in a shaken supercell, the resistance came within 1.5% of the clean boundary's, and our margin for a real change is twice that. Without the refined run, what the guests add in the main method moved by a median 0.2% of the clean boundary's resistance, and by at most 3%, in 51 cells of 19 cases. A null test at copper's coherent twin was then 3.6% off, so without that run the margin is 7% at a boundary that reflects under a tenth.", "lab_check": "We found no usable measurement of what a known amount of an impurity adds to a boundary's resistance. On elemental metals' clean boundaries this method missed its lab check, as in earlier studies, since real polycrystals resisted up to several times as much.", "the_dilute_site": {"about": "In r²SCAN, PBEsol and RPBE, on r²SCAN's structures, scaled to each method's lattice, at a fixed length and at 0 K. A negative energy favours the boundary over the guest's lowest site in the bulk. In 20 tests, twice the area moved such an energy by about 0.04 eV on average (3 to 6% of the mean size), and by 0.2 eV at most. The lab check above isn't of these energies.", "sort": "an added atom", "distance_from_the_boundary's_plane_A": 0.42, "segregation_energy_eV": {"r²SCAN": -2.7, "PBEsol": -2.57, "RPBE": -2.4}}, "by_coverage": [{"guests_per_nm2": 1.08, "guests'_spacing_along_their_rows_and_between_those_A": [9.3, 9.9], "doubts": ["Some of these results are doubtful; see the notes after them."], "results": {"r²SCAN": {"specific_resistance_fOhm_m2": 0.82, "conductance_per_fOhm_m2": 0.6028, "perfect_crystal's_ballistic_conductance_per_fOhm_m2": 1.19, "percent_of_channels_reflected": 49.4, "program's_estimate_of_the_k_sum's_error_in_the_conductance_percent": 0.8}, "PBEsol": {"specific_resistance_fOhm_m2": 0.79, "conductance_per_fOhm_m2": 0.6246, "perfect_crystal's_ballistic_conductance_per_fOhm_m2": 1.23, "percent_of_channels_reflected": 49.3, "program's_estimate_of_the_k_sum's_error_in_the_conductance_percent": 0.8}, "LAK": {"specific_resistance_fOhm_m2": 0.86, "conductance_per_fOhm_m2": 0.5772, "perfect_crystal's_ballistic_conductance_per_fOhm_m2": 1.15, "percent_of_channels_reflected": 49.6, "program's_estimate_of_the_k_sum's_error_in_the_conductance_percent": 0.8}}, "clean_boundary's_specific_resistance_fOhm_m2": {"r²SCAN": 0.767, "PBEsol": 0.739, "LAK": 0.802}, "added_resistance_fOhm_m2": {"r²SCAN": 0.053, "PBEsol": 0.051, "LAK": 0.058}, "added_as_percent_of_the_clean": {"r²SCAN": 7, "PBEsol": 7, "LAK": 7}, "agreement": "All 3 methods with a value have it raise the resistance, by 7%.", "in_r²SCAN": {"guest's_neighbours_within_1.25_times_its_shortest_bonds_A": {"Mo": [2.15, 2.19, 2.2, 2.21]}, "widening_over_the_clean_boundary_A": 0.09, "grains'_slide_from_the_start_A": 0.07, "largest_change_in_a_distance_under_3.5_A_from_the_start_A": 0.04, "guest's_Bader_charge_e": -0.82}, "notes_on_the_results": {"doubts": ["In r²SCAN and PBEsol and LAK this cell or the clean one lacks the second, refined self-consistent run, so their difference is less sure.", "In the transmission's longer slab r²SCAN leaves a force of 0.11 eV/Å on a relaxed atom."]}}, {"guests_per_nm2": 2.69, "guests'_spacing_along_their_rows_and_between_those_A": [5.5, 6.8], "doubts": ["Some of these results are doubtful; see the notes after them."], "results": {"r²SCAN": {"specific_resistance_fOhm_m2": 1.0, "conductance_per_fOhm_m2": 0.5424, "perfect_crystal's_ballistic_conductance_per_fOhm_m2": 1.19, "percent_of_channels_reflected": 54.4, "program's_estimate_of_the_k_sum's_error_in_the_conductance_percent": 0.7}, "PBEsol": {"specific_resistance_fOhm_m2": 0.952, "conductance_per_fOhm_m2": 0.5668, "perfect_crystal's_ballistic_conductance_per_fOhm_m2": 1.23, "percent_of_channels_reflected": 54.0, "program's_estimate_of_the_k_sum's_error_in_the_conductance_percent": 0.8}, "LAK": {"specific_resistance_fOhm_m2": 1.06, "conductance_per_fOhm_m2": 0.517, "perfect_crystal's_ballistic_conductance_per_fOhm_m2": 1.14, "percent_of_channels_reflected": 54.8, "program's_estimate_of_the_k_sum's_error_in_the_conductance_percent": 0.7}}, "clean_boundary's_specific_resistance_fOhm_m2": {"r²SCAN": 0.767, "PBEsol": 0.739, "LAK": 0.802}, "added_resistance_fOhm_m2": {"r²SCAN": 0.236, "PBEsol": 0.214, "LAK": 0.258}, "added_as_percent_of_the_clean": {"r²SCAN": 31, "PBEsol": 29, "LAK": 32}, "agreement": "All 3 methods with a value have it raise the resistance, by 29% to 32%.", "in_r²SCAN": {"guest's_neighbours_within_1.25_times_its_shortest_bonds_A": {"Mo": [2.16, 2.22, 2.24, 2.26]}, "widening_over_the_clean_boundary_A": 0.22, "grains'_slide_from_the_start_A": 0.12, "largest_change_in_a_distance_under_3.5_A_from_the_start_A": 0.13, "guest's_Bader_charge_e": -0.82}, "notes_on_the_results": {"doubts": ["In r²SCAN and PBEsol and LAK this cell or the clean one lacks the second, refined self-consistent run, so their difference is less sure.", "In the transmission's longer slab r²SCAN leaves a force of 0.12 eV/Å on a relaxed atom."]}}, {"guests_per_nm2": 5.38, "guests'_spacing_along_their_rows_and_between_those_A": [2.7, 6.8], "doubts": ["Some of these results are doubtful; see the notes after them."], "results": {"r²SCAN": {"specific_resistance_fOhm_m2": 1.1, "conductance_per_fOhm_m2": 0.5148, "perfect_crystal's_ballistic_conductance_per_fOhm_m2": 1.19, "percent_of_channels_reflected": 56.7, "program's_estimate_of_the_k_sum's_error_in_the_conductance_percent": 0.8}, "PBEsol": {"specific_resistance_fOhm_m2": 1.04, "conductance_per_fOhm_m2": 0.5383, "perfect_crystal's_ballistic_conductance_per_fOhm_m2": 1.23, "percent_of_channels_reflected": 56.3, "program's_estimate_of_the_k_sum's_error_in_the_conductance_percent": 0.8}, "LAK": {"specific_resistance_fOhm_m2": 1.18, "conductance_per_fOhm_m2": 0.488, "perfect_crystal's_ballistic_conductance_per_fOhm_m2": 1.15, "percent_of_channels_reflected": 57.4, "program's_estimate_of_the_k_sum's_error_in_the_conductance_percent": 0.8}}, "clean_boundary's_specific_resistance_fOhm_m2": {"r²SCAN": 0.767, "PBEsol": 0.739, "LAK": 0.802}, "added_resistance_fOhm_m2": {"r²SCAN": 0.335, "PBEsol": 0.306, "LAK": 0.375}, "added_as_percent_of_the_clean": {"r²SCAN": 44, "PBEsol": 41, "LAK": 47}, "agreement": "All 3 methods with a value have it raise the resistance, by 41% to 47%.", "in_r²SCAN": {"guest's_neighbours_within_1.25_times_its_shortest_bonds_A": {"Mo": [2.2, 2.26, 2.32, 2.37], "F": [2.73, 2.73]}, "widening_over_the_clean_boundary_A": 0.4, "grains'_slide_from_the_start_A": 0.32, "largest_change_in_a_distance_under_3.5_A_from_the_start_A": 0.28, "guest's_Bader_charge_e": -0.81}, "notes_on_the_results": {"doubts": ["In r²SCAN and PBEsol and LAK this cell or the clean one lacks the second, refined self-consistent run, so their difference is less sure.", "In the transmission's longer slab r²SCAN leaves a force of 0.11 eV/Å on a relaxed atom."]}}], "the_boundary": {"about": "In r²SCAN, for the clean boundary in the periodic bicrystal. A bond joins atoms within 3.8 Å. An atom is disturbed if its neighbours lie, as a root mean square, over a tenth of the shortest bond from their places in either grain.", "lattice_constants_A": [3.151, 3.151, 3.151], "energy_J_m2": 1.988, "excess_volume_A3_per_A2": 0.24, "repeat's_area_A2": 18.6, "the_boundary's_plane_is": "no mirror or glide plane", "disturbed_atoms_per_nm2": 32.3, "net_bonds_missing_per_nm2": 10.8, "shortest_distances_A": {"bicrystal": {"Mo–Mo": 2.5}, "bulk": {"Mo–Mo": 2.73}}}, "structure_at_5.38_guests_per_nm2": {"guest's_place_among_the_atoms_between_counted_from_0": 11, "repeat_in_the_plane_A": [[2.7287, 0.0, 0.0], [-0.9096, 6.8065, 0.0]], "lower_crystal": {"fills_the_heights_below_A": 3.258, "vectors_A": [[2.7287, 0.0, 0.0], [-0.9096, 6.8065, 0.0], [-0.9096, 2.4309, 0.8421]], "atoms_A": [["Mo", -0.015, 4.572, 6.205]]}, "atoms_between_A": [["Mo", 1.802, 4.079, 3.681], ["Mo", 0.89, 6.508, 4.514], ["Mo", 0.882, 2.13, 5.354], ["Mo", -0.023, 4.553, 6.202], ["Mo", -0.027, 0.191, 7.045], ["Mo", 1.814, 2.618, 7.891], ["Mo", 0.892, 5.051, 8.719], ["Mo", 0.89, 0.659, 9.594], ["Mo", -0.001, 3.093, 10.36], ["Mo", 1.793, 5.539, 11.2], ["Mo", 1.812, 1.104, 12.096], ["F", 2.28, 3.173, 12.684], ["Mo", 0.009, 6.053, 13.666], ["Mo", 0.865, 3.538, 14.487], ["Mo", 1.763, 1.088, 15.27], ["Mo", 1.763, 5.447, 16.136], ["Mo", -0.024, 3.037, 16.941], ["Mo", 0.884, 0.613, 17.8], ["Mo", 0.876, 4.969, 18.638], ["Mo", 1.778, 2.536, 19.483], ["Mo", 2.69, 0.105, 20.328], ["Mo", -0.037, 4.48, 21.167], ["Mo", 0.876, 2.055, 22.012], ["Mo", 0.885, 6.431, 22.844]], "upper_crystal": {"fills_the_heights_above_A": 23.267, "vectors_A": [[-2.7287, 0.0, 0.0], [0.9096, -6.8065, 0.0], [0.9096, -2.4309, 0.8421]], "atoms_A": [["Mo", 1.79, 2.545, 19.478]]}}, "run_times": ["r²SCAN relaxation between two leads, in our DFT code, 2 runs (39 to 40 atoms): 66 to 145 s each on 16 vCPUs (AMD EPYC, Intel Xeon).", "r²SCAN relaxation of a bicrystal and its third vector, in our DFT code, 2 runs (150 to 151 atoms): 604 to 1,050 s each on 32 vCPUs (AMD EPYC 9755, Intel Xeon).", "r²SCAN relaxation between two leads, in our DFT code, 2 runs (79 to 196 atoms): 116 to 487 s each on 32 vCPUs (AMD EPYC).", "r²SCAN transmission in our DFT code (296 atoms): 630 s on one H100.", "PBEsol transmission in our DFT code (296 atoms): 578 s on one H100.", "LAK transmission in our DFT code (296 atoms): 724 s on one H100.", "r²SCAN transmission in our DFT code, 2 runs (59 to 60 atoms): 973 to 1,752 s each on 16 vCPUs (AMD EPYC 9R45, Intel Xeon 6975P-C).", "PBEsol transmission in our DFT code, 2 runs (59 to 60 atoms): 1,794 to 2,104 s each on 16 vCPUs (Intel Xeon 6975P-C).", "LAK transmission in our DFT code, 2 runs (59 to 60 atoms): 2,644 to 2,984 s each on 16 vCPUs (AMD EPYC 9755, Intel Xeon 6975P-C).", "r²SCAN relaxation of a bicrystal and its third vector, in our DFT code, 4 runs (30 to 61 atoms): 60 to 347 s each on 16 vCPUs (AMD EPYC, Intel Xeon, Intel Xeon 6975P-C).", "r²SCAN transmission in our DFT code (119 atoms): 2,314 s on 32 vCPUs (Intel Xeon).", "PBEsol transmission in our DFT code (119 atoms): 1,161 s on 32 vCPUs (AMD EPYC).", "LAK transmission in our DFT code (119 atoms): 2,184 s on 32 vCPUs (Intel Xeon)."]}